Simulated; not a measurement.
{"formula": "AgSn3Se4", "space_group": "I4/mmm", "property": "Mössbauer parameters", "of": {"nucleus": "119Sn"}, "method": {"name": "r²SCAN+rVV10", "program": "dft", "known_error": "In our tests its isomer shifts missed 27 measured ones by 0.12 mm/s on average, and its splittings were typically a quarter off, and too large for tin(II)."}, "notes": ["The parameters are for atoms at rest. Velocities are for the γ ray of 23.87 keV. The splitting has the sign of eQVzz, for the excited level's tabulated quadrupole moment Q of −132 mb (Stone, IAEA, INDC(NDS)-0833, 2021). A site's number counts its element's sites in the structure's order.", "The isomer shift is against CaSnO₃ or SnO₂, from the density at the nucleus by a straight line that is fitted to the measured shifts of 27 sites. How well it ranks similar crystals hasn't been tested.", "Spin–orbit coupling is left out, which can move the gradients at and beside Sn. In our tests it moved some heavy elements' by next to nothing, and Bi's in Bi₂Se₃ by over half."], "values": {"sites": {"Sn1": {"isomer_shift_mm_per_s": 3.3, "quadrupole_splitting_mm_per_s": -0.08, "Vzz_1e21_V_per_m2": 0.96, "asymmetry": 0, "Vzz_axis": "along c (towards a neighbouring Se)"}, "Sn2": {"isomer_shift_mm_per_s": 3.36, "quadrupole_splitting_mm_per_s": 0.16, "Vzz_1e21_V_per_m2": -1.88, "asymmetry": 0, "Vzz_axis": "along c (towards a neighbouring Se)"}}, "mean_isomer_shift_mm_per_s": 3.34}, "structure": {"cell": {"a": 5.828, "c": 11.641}, "sites": [["Ag", "2a", 0, 0, 0], ["Sn", "2b", 0, 0, 0.5], ["Sn", "4d", 0, 0.5, 0.25], ["Se", "4c", 0, 0.5, 0], ["Se", "4e", 0, 0, 0.2471]], "relaxed_in": "r²SCAN+rVV10", "starting_structure": "a calculated one from the Alexandria database"}, "ground_state": {"method": "r²SCAN+rVV10", "program": "dft", "energy_above_hull_meV_per_atom": 40, "magnetic_order": "none"}, "notes_on_the_results": {"notes": ["At Sn1, a coarser mesh of k-points changes the quadrupole splitting by 0.01 mm/s.", "By Löwdin's projections, Sn1's valence shell holds 1.78 s and 1.82 p electrons, of which the p orbital along the axis of Vzz holds 0.59 electrons, and the two across it 0.61 each on average; Sn2's valence shell holds 1.79 s and 1.82 p electrons, of which the p orbital along the axis of Vzz holds 0.62 electrons, and the two across it 0.60 each on average. These counts move charge from anions to cations, so they compare only between sites with like neighbours, and to about 0.03 electron. In our tests an imbalance of under 0.2 electron followed the gradient poorly. In a few test crystals an s electron was worth about +3.6 mm/s of shift, and a p electron −0.4."]}, "run_times": {"this_property": ["r²SCAN+rVV10 single point with electric field gradients, 2 runs (8 atoms): 11 s (972 k-points) and 12 s (2,025 k-points) on 16 vCPUs (AMD EPYC).", "r²SCAN+rVV10 single point (8 atoms, 432 k-points): 27 s on 4 vCPUs (AMD EPYC).", "Together these used 7.9 vCPU-minutes."]}}